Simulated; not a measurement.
{"formula": "Ba4YMn3O12", "space_group": "R-3m", "property": "relaxed structure and formation energy", "method": {"name": "r²SCAN", "program": "dft", "known_error": "On oxides and halides in our tests, it missed measured formation enthalpies by 0.07 eV per atom and volumes by 1% on average. Its competing phases and elements may have used any of our builds. Put on one zero, their energies agreed within 0.13 meV per atom in nine of ten, but about one magnetic run in fifty ended in another state."}, "notes": ["A learned potential took the relaxation's first steps, and DFT finished it. No distortion of lower symmetry was looked for, except any that an order of spins or orbitals brings, so the crystal may be unstable against one.", "The hull is built from a list of measured and predicted phases of these elements, in the same method. Most of those were relaxed by a learned potential and then loosely by DFT, which in a few left the potential's cell as it was.", "In our tests the cohesive energies of 22 transition metals missed by 0.4 eV per atom on average, and a compound carries its elements' errors in proportion.", "The states at the Fermi level are averaged over about 0.1 eV.", "A label such as Ba1 counts that element's sites, in the structure's order.", "Our list of phases has no other structure of this formula, so none was compared.", "Without a U, r²SCAN can turn an insulating oxide or halide with moments into a metal.", "r²SCAN can give a metal moments that are too large, or that the real one lacks, and can choose the wrong order."], "caution": "Some of these results are doubtful; see the notes after them.", "structure": {"cell": {"a": 5.798, "c": 28.384}, "sites": [["Ba", "6c", 0, 0, 0.1311], ["Ba", "6c", 0, 0, 0.2825], ["Y", "3a", 0, 0, 0], ["Mn", "3b", 0, 0, 0.5], ["Mn", "6c", 0, 0, 0.4112], ["O", "18h", 0.1461, 0.8539, 0.4579], ["O", "18h", 0.154, 0.846, 0.6218]], "relaxed_in": "r²SCAN", "before_relaxation": {"source": "a guess, made by putting other elements into another crystal's structure, and relaxing or resizing it with learned potentials", "space_group": "R-3m", "cell": {"a": 5.783, "c": 28.584}, "sites": [["Ba", "6c", 0, 0, 0.1304], ["Ba", "6c", 0, 0, 0.2825], ["Y", "3a", 0, 0, 0], ["Mn", "3b", 0, 0, 0.5], ["Mn", "6c", 0, 0, 0.411], ["O", "18h", 0.1456, 0.8544, 0.4585], ["O", "18h", 0.1553, 0.8447, 0.6215]]}}, "values": {"formation_energy_eV_per_atom": -2.759, "energy_above_hull_meV_per_atom": 21, "cohesive_energy_eV_per_atom": 5.56, "band_gap_eV": 0.0, "states_at_fermi_level_per_eV_per_atom": 0.3, "unenhanced_sommerfeld_coefficient_mJ_per_K2_per_mol_of_atoms": 0.7, "density_g_per_cm3": 6.0, "volume_Å3_per_atom": 13.77, "magnetic_order": "antiferromagnetic", "kind_of_order_is_decided_in_this_method": false, "net_moment_μB_per_formula_unit": 0.0, "dimensions_of_bonding": 3, "is_polar": false, "nearest_neighbours_Å": {"Mn–O": 1.81, "Y–O": 2.2, "Ba–O": 2.81}, "neighbours": {"Ba1 and Ba2": "12 O at 2.81 to 3.12 Å", "Y": "6 O at 2.20 Å [YO₆ octahedron]", "Mn1 and Mn2": "6 O at 1.81 to 1.98 Å [MnO₆ octahedron, angles 80 to 96°]", "O1": "2 Mn at 1.89 and 1.98 Å (81° apart) and 4 Ba (1 at 2.81, 1 at 2.90 and 2 at 2.91 Å)", "O2": "1 Mn at 1.81 Å, 1 Y at 2.20 Å and 4 Ba (2 at 2.91, 1 at 3.04 and 1 at 3.12 Å)"}, "shortest_distances_of_other_pairs_Å": {"Mn–Mn": 2.52, "Ba–Mn": 3.43, "Ba–Y": 3.65, "Ba–Ba": 3.91}, "lowest_mixture_of_other_formulas": [{"formula": "Ba6Mn5O16", "space_group": "Cmce", "share_of_atoms": 0.338, "formation_energy_eV_per_atom": -2.654, "structure_is_from": "the Materials Project"}, {"formula": "Ba3Mn2O8", "space_group": "R-3m", "share_of_atoms": 0.325, "formation_energy_eV_per_atom": -2.561, "structure_is_from": "the Materials Project"}, {"formula": "Ba4Mn3O10", "space_group": "Cmce", "share_of_atoms": 0.212, "formation_energy_eV_per_atom": -2.669, "structure_is_from": "the Materials Project"}, {"formula": "Y2O3", "space_group": "Ia-3", "share_of_atoms": 0.125, "formation_energy_eV_per_atom": -3.871, "structure_is_from": "the Materials Project"}], "energy_above_that_mixture_meV_per_atom": 21}, "notes_on_the_results": {"notes": ["Through its 12 O, Ba1 shares faces with 7 Ba, 1 Y and 6 Mn, and corners with 9 Ba and 3 Mn. Through its 12 O, Ba2 shares faces with 7 Ba, 3 Y and 4 Mn, and corners with 9 Ba and 3 Mn. Through its 6 O, Y shares faces with 8 Ba, and corners with 6 Mn. Through its 6 O, Mn1 shares faces with 6 Ba and 2 Mn, and corners with 6 Ba. Through its 6 O, Mn2 shares faces with 7 Ba and 1 Mn, and corners with 3 Ba and 3 Y.", "The formation energy is relative to bcc Ba, hcp Y (ferromagnetic in r²SCAN, unlike the real metal; the moments lower that metal by about 40 meV per Y atom), antiferromagnetic δ-Mn (lower in r²SCAN than its usual form) and O₂ molecules.", "The relaxed crystal is itself among the listed phases, one built by analogy with a form of Ba₄CeMn₃O₁₂.", "The magnetic order is undecided, since the lowest states are too close to rank with confidence.", "In its magnetic order, a distortion strains the crystal by up to 0.5% and shifts atoms by up to 0.05 Å, which is averaged out in the structure that is given. Before that averaging, Mn2 has 6 O at 1.80 to 1.98 Å.", "Any gap is under 0.05 eV. Its Fermi level lies about 0.1 eV below a gap of about 2.2 eV, with 2 holes between them for every 40 atoms. A functional without exact exchange, or a high symmetry, can spread out a carrier that the real crystal traps."]}, "run_times": {"relaxation_and_ground_state": ["The learned potential PET-OMat, first guess at the structure, which DFT may not use (20 atoms): 11 s on 4 vCPUs (AMD EPYC).", "r²SCAN single point, 6 runs (20 atoms): from 20 s (108 k-points, light settings) to 48 s (108 k-points, spin-polarised, light settings) on 4 vCPUs (Intel Xeon), summing to 2.9 min.", "r²SCAN single point, 24 runs (spin-polarised): from 5 s (20 atoms, 64 k-points, light settings) to 2.5 min (80 atoms, 64 k-points, light settings) on 16 vCPUs, summing to 11 min.", "r²SCAN relaxation, 3 runs (spin-polarised): from 31 s (20 atoms, 196 k-points, 7 steps) to 2.0 min (40 atoms, 80 k-points, 6 steps) on 16 vCPUs (Intel Xeon), summing to 3.2 min.", "r²SCAN single point with band energies (40 atoms, 196 k-points, bands at 138 k-points, spin-polarised): 92 s on 16 vCPUs (AMD EPYC).", "Together these used 4.5 vCPU-hours."]}}